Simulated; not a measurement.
{"guest": "Hf", "face": "ZrSi₂(021)", "about": "Hf in place of Si, from the face inwards. That bears on whether it gathers at the face of a growing film of ZrSi2, or is buried in it. The face was cut from the crystal with a = 3.70, b = 14.79, c = 3.67 Å, with Si outermost.", "method": "Plane-wave PAW DFT in VASP 6.6.1, with its usual datasets at 450 eV. rev-vdW-DF2 made the structures, from the proposals of the learned potential PET-MAD. RPBE, BEEF-vdW and r²SCAN+rVV10 are single points on those, with all lengths scaled to each one's own lattice. The face is an ideal one, in a small cell with no other defect, and energies are electronic unless they say otherwise. The slab is Zr16Si32, 12.2 Å thick with its lowest 16 atoms held, in a cell of 0.61 nm² by 25.7 Å. Its k-mesh is 3×3 for structures and 4×5 shifted for energies, which are extrapolated from a Gaussian smearing of 0.2 eV, and have a dipole correction. The slab's runs have no spin, and each state was tested for a magnet from one start in rev-vdW-DF2. Against rev-vdW-DF2's, lengths are +0.7% in RPBE, +0.0% in BEEF-vdW, -0.2% in r²SCAN+rVV10. The guest is counted from solid Hf, and the atom that it replaces from solid Si, which needn't be in equilibrium with this compound.", "search": "One Si atom was replaced in each of 4 of its planes, which belong to 2 unlike sublattices. Energies are compared within each. At each site, PET-MAD relaxed 32 starts up to 1.5 Å off the site, and DFT the lowest one or two that stayed within 2.4 Å of it and left the other atoms on theirs. Any structure in which whole planes of the film had slid was set aside, even if lower, since these values are for the unfaulted film. The guest may be lower between the atoms, on top of the face, or where a neighbour has filled the site, none of which is sought here, and nor is any barrier.", "known_errors": ["Our check against measurements, mostly quoted ones, had only lone atoms in pure metals, with no halogen and only two on a lattice site. It added the interstitials' zero-point energies. For the deepest H's energy against the enthalpy of solution in the bulk, in 14 cases (H), rev-vdW-DF2 was off by a mean 0.11 eV (24% of their mean size), and by 21% in the changes between them, which met our mark. The first figure is 42% in RPBE, 52% in BEEF-vdW and 23% in r²SCAN+rVV10. For the face's state against the deepest, beside the enthalpy of segregation, in 15 cases (C, S, Si and H), rev-vdW-DF2 was off by a mean 0.29 eV (23% of their mean size), and by 56% in the changes between them, which missed our mark. The first figure is 25% in RPBE, 25% in BEEF-vdW and 30% in r²SCAN+rVV10. Those on a lattice site were off by 0.70 eV (50%) and 0.75 eV (79%), against measurements that we had marked beforehand as weak.", "In random samples, the differences between a case's states and tops moved by a mean 0.01 eV (1% of their mean size) and at most 0.10 eV, in 174 cases, with two more k-points each way in rev-vdW-DF2. Lone atoms' formation energies then moved by a mean 0.01 eV (1% of their mean size) and at most 0.14 eV, in 171 cases. The Bader charges' grid wasn't tested.", "Our DFT code, a second code with its own datasets, differed on the energies between states and tops by a mean 0.02 eV (1% of their mean size) and at most 0.14 eV, in 122 cases, and in r²SCAN+rVV10 by a mean 0.02 eV (1% of their mean size) and at most 0.15 eV, in 122 cases. It didn't repeat the formation energies.", "On lattice sites, a larger slab moved those differences in rev-vdW-DF2 by a mean 0.11 eV (13% of their mean size) and at most 0.53 eV, in 18 cases, and the formation energies by a mean 0.09 eV (5% of their mean size) and at most 0.59 eV, in 20 cases.", "Between the atoms, a larger slab moved those differences in rev-vdW-DF2 by a mean 0.08 eV (4% of their mean size) and at most 0.37 eV, in 9 cases, and the formation energies by a mean 0.05 eV (4% of their mean size) and at most 0.20 eV, in 9 cases.", "With three times the starts, on the same potential, 1 of 119 states and 1 of 15 tops were new or over 0.05 eV lower."], "sites": [{"site_under_the_outermost_atoms_Å": 0.0, "sublattice": "A", "the_guest_lies": "in the site", "formation_energy_eV": {"rev-vdW-DF2": 1.84, "RPBE": 1.85, "BEEF-vdW": 1.85, "r²SCAN+rVV10": 2.08, "range": "0.24 eV, 13% of their mean size", "signs": "agree"}, "energy_over_that_at_5.6_Å_eV": {"rev-vdW-DF2": 0.24, "RPBE": 0.27, "BEEF-vdW": 0.24, "r²SCAN+rVV10": 0.49, "range": "0.25 eV, 81% of their mean size", "signs": "agree"}, "in_rev-vdW-DF2": {"move_off_the_site_Å": 0.48, "height_over_the_clean_face's_outermost_atoms_Å": 0.41, "nearest_neighbours_Å": {"Si": [2.62], "Zr": [3.0, 3.01, 3.11, 3.11]}, "bader_charge_e": 0.34, "largest_move_of_a_film_atom_Å": 0.17, "it_and_its_neighbours_Å": "Hf 0.00 0.00 0.41; Si -0.39 -0.09 -2.18; Zr 1.07 2.17 -1.36; Zr 1.88 -1.54 -1.36; Zr -2.41 1.32 -1.04; Zr -1.57 -2.26 -1.06"}}, {"site_under_the_outermost_atoms_Å": 0.4, "sublattice": "B", "the_guest_lies": "in the site", "formation_energy_eV": {"rev-vdW-DF2": 1.58, "RPBE": 1.55, "BEEF-vdW": 1.59, "r²SCAN+rVV10": 1.71, "range": "0.16 eV, 10% of their mean size", "signs": "agree"}, "energy_over_that_at_5.3_Å_eV": {"rev-vdW-DF2": -0.64, "RPBE": -0.62, "BEEF-vdW": -0.63, "r²SCAN+rVV10": -0.62, "range": "0.02 eV, 3% of their mean size", "signs": "agree"}, "in_rev-vdW-DF2": {"move_off_the_site_Å": 0.78, "height_over_the_clean_face's_outermost_atoms_Å": 0.07, "nearest_neighbours_Å": {"Si": [2.6, 2.9, 2.97], "Zr": [2.85, 3.02]}, "bader_charge_e": 0.67, "largest_move_of_a_film_atom_Å": 0.34, "it_and_its_neighbours_Å": "Hf 0.00 0.00 0.07; Si 1.00 -1.02 -2.09; Zr -1.78 -1.72 -1.35; Si 0.56 -2.81 -0.31; Si 0.09 2.45 -1.61; Zr 2.52 1.18 -1.12"}}, {"site_under_the_outermost_atoms_Å": 5.3, "sublattice": "B", "the_guest_lies": "in the site", "formation_energy_eV": {"rev-vdW-DF2": 2.23, "RPBE": 2.17, "BEEF-vdW": 2.22, "r²SCAN+rVV10": 2.33, "range": "0.16 eV, 7% of their mean size", "signs": "agree"}, "in_rev-vdW-DF2": {"move_off_the_site_Å": 0.63, "height_over_the_clean_face's_outermost_atoms_Å": -4.66, "nearest_neighbours_Å": {"Si": [2.56, 2.57, 2.85, 2.97, 3.0], "Zr": [2.82, 2.83, 2.92, 3.44]}, "bader_charge_e": 0.89, "largest_move_of_a_film_atom_Å": 0.35, "it_and_its_neighbours_Å": "Hf 0.00 0.00 -4.66; Si -0.59 -2.25 -3.60; Si -1.47 1.84 -3.63; Zr 2.37 -1.49 -4.33; Zr 1.44 2.42 -4.33; Si 1.72 0.42 -2.43; Zr -2.86 -0.59 -4.62; Si 1.15 -1.55 -6.91; Si 0.36 1.95 -6.91; Zr -1.09 -0.21 -7.91"}}, {"site_under_the_outermost_atoms_Å": 5.6, "sublattice": "A", "the_guest_lies": "beside or over the vacancy, rather than in it", "formation_energy_eV": {"rev-vdW-DF2": 1.6, "RPBE": 1.58, "BEEF-vdW": 1.61, "r²SCAN+rVV10": 1.6, "range": "0.03 eV, 2% of their mean size", "signs": "agree"}, "in_rev-vdW-DF2": {"move_off_the_site_Å": 0.94, "height_over_the_clean_face's_outermost_atoms_Å": -5.92, "nearest_neighbours_Å": {"Si": [2.79, 2.79, 2.8, 2.81, 2.84, 2.84], "Zr": [2.82, 2.82, 2.82, 2.83]}, "bader_charge_e": 0.79, "largest_move_of_a_film_atom_Å": 0.43, "it_and_its_neighbours_Å": "Hf 0.00 0.00 -5.92; Si -2.16 1.48 -6.87; Si 1.11 0.25 -3.36; Si -1.33 -2.27 -6.88; Si 2.67 0.60 -6.57; Zr 0.56 2.13 -7.68; Zr 1.42 -1.68 -7.68; Zr -0.41 -2.11 -4.08; Zr -1.26 1.73 -4.08; Si -2.66 -0.58 -5.13; Si -0.91 -0.21 -8.60"}}], "run_times": ["rev-vdW-DF2 single points on a crystal at several volumes in VASP, 3 runs (2 to 6 atoms): 280 to 877 s each on 16 vCPUs (AMD EPYC, Intel Xeon).", "RPBE single points on a crystal at several volumes in VASP, 3 runs (2 to 6 atoms): 23 to 248 s each on 16 vCPUs (AMD EPYC, Intel Xeon).", "BEEF-vdW single points on a crystal at several volumes in VASP, 3 runs (2 to 6 atoms): 395 to 932 s each on 16 vCPUs (AMD EPYC, Intel Xeon).", "r²SCAN+rVV10 single points on a crystal at several volumes in VASP, 3 runs (2 to 6 atoms): 334 to 2,069 s each on 16 vCPUs (AMD EPYC, Intel Xeon).", "a search with the learned potential PET-MAD, 5 runs (48 atoms): 30 to 80 s each on 16 vCPUs (AMD EPYC, Intel Xeon).", "rev-vdW-DF2 relaxation of a slab in VASP, with the learned potential PET-MAD choosing the steps, 8 runs (48 atoms): 374 to 754 s each on 16 vCPUs (AMD EPYC, Intel Xeon).", "rev-vdW-DF2 single point on a slab in VASP, with Bader's charges by critic2, 7 runs (48 atoms): 383 to 873 s each on 16 vCPUs (AMD EPYC, Intel Xeon).", "RPBE, BEEF-vdW and r²SCAN+rVV10 single points on a slab in VASP, 5 runs (48 atoms): 1,363 to 2,085 s each on 16 vCPUs (AMD EPYC, Intel Xeon).", "rev-vdW-DF2 test for spin in VASP, 5 runs (48 atoms): 721 to 1,231 s each on 16 vCPUs (AMD EPYC, Intel Xeon)."]}